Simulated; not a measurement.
{"formula": "BiNbO4", "space_group": "P-1", "property": "point defect", "of": {"defect": "Nb vacancy", "site": ["Nb", "2i", 0.255, 0.6747, 0.1779]}, "method": {"name": "r²SCAN supercell at one k-point, searched from several starting structures in PBEsol, relaxed in VASP, given its energies by single points in our DFT code, corrected for its size, and set against HSE06's band edges", "program": "VASP 6.6.1 for the supercells' structures, with our DFT code for their energies, our DFT code for the band edges and the permittivity, and pydefect 0.10.1 for the correction", "known_error": "This sort of defect wasn't checked systematically, but donors' levels deeper than 0.1 eV were 0.4 eV from measured ones on average, and anion vacancies' 0.6 eV; formation energies were 0.5 eV off for Schottky and Frenkel pairs, nearly all in halides, and a like calculation of neutral oxygen vacancies was 0.8 eV off. All those tests but the oxygen vacancies' had VASP's energies for the supercells, and not our DFT code's. The cells weren't relaxed again in our DFT code, which would usually change the energies only slightly. A capture's relaxation and emission peak are more sensitive to that."}, "notes": ["The remaining notes are on the crystal's structure and ground state.", "A real form can lie above another if it is made at high pressure or temperature. DFT can also misrank two forms, as r²SCAN puts rutile above anatase, and hcp Co above bcc.", "With spin–orbit coupling a gap in r²SCAN is usually too narrow, so it needn't be nearer the real one than the gap without."], "caution": "Some of these results are doubtful; see the notes after them.", "structure": {"cell": {"a": 5.543, "b": 7.651, "c": 7.973, "alpha": 77.79, "beta": 89.74, "gamma": 92.86}, "sites": [["Bi", "2i", 0.2169, 0.1667, 0.1264], ["Bi", "2i", 0.2651, 0.1219, 0.6282], ["Nb", "2i", 0.255, 0.6747, 0.1779], ["Nb", "2i", 0.2768, 0.6554, 0.6783], ["O", "2i", 0.0386, 0.8442, 0.6472], ["O", "2i", 0.0626, 0.4534, 0.7177], ["O", "2i", 0.0586, 0.894, 0.1765], ["O", "2i", 0.2011, 0.6704, 0.9515], ["O", "2i", 0.3434, 0.6808, 0.4472], ["O", "2i", 0.4209, 0.448, 0.2286], ["O", "2i", 0.4599, 0.1701, 0.8612], ["O", "2i", 0.4943, 0.104, 0.3219]], "relaxed_in": "r²SCAN", "starting_structure": "a measured one from the Crystallography Open Database"}, "values": {"host_band_gap_eV": 3.84, "stable_charges": [0, -1, -5], "further_charges_may_be_stable": true, "transition_levels": [{"charges": "0/-1", "above_valence_band_eV": null, "below_conduction_band_eV": null}, {"charges": "-1/-5", "above_valence_band_eV": 1.39, "below_conduction_band_eV": 2.46}], "formation_energy_with_fermi_level_at_valence_band_top_eV": {"0": null, "-1": 6.42, "-2": 8.08, "-3": 10.06, "-5": 11.97}, "formation_energy_with_fermi_level_in_mid_gap_eV": 2.36, "growth_for_these_energies": {"favours_the_defect": "most", "chemical_potentials_from_elements_at_0_K_eV": {"Nb": -7.72}, "in_equilibrium_with": ["O₂ gas at 1000 K and 1 bar", "solid Bi₄Nb₂O₁₁ (structure by analogy)"]}, "opposite_growth": {"chemical_potentials_from_elements_at_0_K_eV": {"Nb": -4.0}, "in_equilibrium_with": ["elemental Bi", "solid Nb₂O₅ from the Materials Project"], "adds_to_formation_energy_eV": 3.72}, "unpaired_electrons": {"-1": 2, "-5": 0}, "capture_of_a_carrier": {"charge_before": -1, "captures": "electron", "zero_phonon_line_eV": 2.18, "relaxation_energy_eV": 1.25, "mean_phonon_energy_meV": 96, "huang_rhys_factor": null, "classical_barrier_to_nonradiative_capture_eV": 0.17, "emission_peak_if_radiative_eV": 0.93, "emission_width_at_300_K_eV": 0.84}}, "ground_state": {"method": "r²SCAN", "program": "our DFT code", "energy_above_hull_meV_per_atom": 8, "magnetic_order": "none"}, "notes_on_the_results": {"notes": ["Charges from +1 to −5 were calculated, in a supercell of 72 atoms whose images lie 9.7 Å apart. There, at one mean-value k-point, away from Γ, VASP relaxed 60 defect structures with PBEsol, and then, with r²SCAN, the best at each charge that the defect held. A relaxation stops, often at its first step in the second functional, once it is predicted to gain under 4 meV more in the first or 8 meV in the second, and that gain is counted. One that runs out of steps may have up to 50 meV left. The size correction (after Kumagai and Oba) uses a static permittivity of 23 to 68 by axis. Of two sites it is on the one that is lowest at a charge of −5, by 0.21 eV in PBEsol. Its other charges were started only there, and on another site its levels may differ.", "Aligned by the mean electrostatic potential, HSE06's valence-band top lies 0.48 eV below r²SCAN's, and its conduction-band bottom 0.33 eV above r²SCAN's, whose gap is 3.03 eV with the supercell's settings. These values leave out spin–orbit coupling, which narrows the ground state's gap by 0.11 eV. Unless it is said below, a deep level stays put while those edges move, so its depth changes by that edge's shift.", "The formation energies and levels are from single points in our DFT code with r²SCAN, at the same k-point, on the structures that VASP relaxed: the perfect cell's and the defect's at charges of +1, 0, −1, −2, −3, −4 and −5, and also as the trapped hole distorts it. The elements' energies are our DFT code's too, as the chemical potentials are. The structures, the spins, the orbitals that decide which states count, the band masses and the relaxation that follows a capture are VASP's. So are r²SCAN's own gap and band edges above, and the energy by which the perfect crystal traps a carrier, which therefore compares only roughly with the energies here.", "The level (0/−1) isn't given: a further hole may well be held like the one before it, but this method can't show how deeply. The level (−1/−5) takes more than one electron at once (negative U), and there the charge −2 lies 0.27 eV higher, −3 lies 0.86 eV higher and −4 lies 0.39 eV higher with its hole self-trapped (and its self-interaction taken out). It isn't known whether the defect can turn positive.", "At a charge of −5, its 6 nearest O (at first 1.84 to 2.21 Å away) move by 0.1 to 0.5 Å outwards. At a charge of −1, with two unpaired electrons and 90% of the atoms' spin on two O, one O atom nearby moves 1.3 Å towards the site, and then has 1 O at 1.22 Å.", "At a charge of −1 the defect can capture an electron from the conduction-band bottom, which frees 2.18 eV. The atoms then move, by 4.6 amu^½ Å in mass-weighted distance, and give 1.25 eV to phonons, so the emission peaks at 0.93 eV. Of that relaxation, 0.26 eV is the correction for the cell's size, mostly for the ions' polarisation beyond it. The motion and its forces are only those within the cell. By the forces that set off that motion, the phonons' mean energy is 96 meV, and so the Huang–Rhys factor is 13. That makes the band 0.81 eV wide at half its height in the cold, and 0.84 eV at 300 K. The two states' parabolas cross 0.17 eV up, which is the classical barrier to capture without light. Any error in HSE06's gap passes into these energies. This capture is at the level (−1/−2), 1.66 eV above the valence-band top and 2.18 eV below the conduction-band bottom. That isn't among the levels above, since the state at a charge of −2 misses being stable by 0.27 eV where it comes nearest. In that state, with one unpaired electron and 92% of the atoms' spin on two O, one O atom nearby moves 1.3 Å, and then has 1 O at 1.34 Å. Stiff modes rule the phonons' mean energy, and far softer ones the atoms' motion, so that Huang–Rhys factor can't be trusted. The electron is taken from its band's edge, though by this method it first traps itself in this crystal, by perhaps 0.24 eV, which would lower the zero-phonon line by as much. In our tests in GaN, this method's emission peaks were 0.15 to 0.9 eV too low.", "At a charge of −3 or above, the vacancy's holes can bond the anions around it in many ways. So further starting structures brought those anions together, or moved one towards the empty site. The most promising new structures, if any, were also relaxed in r²SCAN, and count where it finds them clearly lower. A still lower one isn't ruled out. At a charge of −5 the correction for the cell's size is 1.7 eV. It takes the charge as a point, and hasn't been tested here at so high a charge, so what rests on that state is less sure than usual.", "These further numbers aren't settled. States at a charge of +1 and 0 aren't counted, since this method can't put a further, loosely held hole on the same footing as the trapped first one. If they are counted, then by r²SCAN's own states, at +1, 0, −1, −2, −3, −4 and −5, without the trapped one, (+1/0) lies 0.62 eV above the valence-band top, and (0/−1) lies 0.68 eV above the valence-band top.", "These numbers aren't settled, and are only for information. With the Fermi level at the valence-band top, the formation energy came out at 6.40 eV or less at a charge of 0. A bound isn't a run's energy, but that of the next charge with a weakly bound carrier added.", "With the Fermi level at the valence-band top, the formation energy is 10.98 eV at a charge of −4. By these runs that charge is never stable.", "O₂ is taken as no richer than at 1000 K and 1 bar, and all else is at 0 K. With the Fermi level less than 1.45 eV below the conduction-band bottom its energy is below zero, so it would form until it had pushed the Fermi level back.", "The size correction reaches 1.7 eV, so the energy at a charge of −5 is less sure. Each charge's spin was chosen at a k-point that splits degenerate levels, and in PBEsol unless another came close there, so a higher one may be the true one. Only the nearest neighbours are listed, so longer bonds may be left out. In such a compound of Bi and Nb, HSE06's gap may be too wide as well as too narrow, and the levels' depths err with it. The edges' error also passes into the formation energies of charged states, and of those with a shallow or localised carrier.", "The remaining notes are on the crystal's structure and ground state.", "The crystal lies 8 meV per atom above another structure of this formula, a measured one (COD 1532718) in space group Pnna.", "Without spin–orbit coupling, a wide gap in r²SCAN of an oxide of Bi is typically within about 10% of the measured edge of absorption."]}, "run_times": {"this_property": ["Our DFT code, r²SCAN single point, 10 runs: from 16 s (24 atoms, 30 k-points) to 4.1 min (71 atoms, 1 k-point, charged cell) on 4 vCPUs, summing to 16 min.", "Our DFT code, HSE06 single point with band energies (24 atoms, 18 k-points, bands at 1 k-point): 85 s on 16 vCPUs (AMD EPYC).", "Our DFT code, r²SCAN single point with band energies (24 atoms, 64 k-points, bands at 4 k-points): 11 s on 16 vCPUs (AMD EPYC).", "Our DFT code, r²SCAN single point with band energies (24 atoms, 64 k-points, bands at 13 k-points): 70 s on 4 vCPUs (Intel Xeon).", "Our DFT code, r²SCAN DFPT Γ-point phonons, permittivity and Born charges with their ground state (24 atoms, 30 k-points, further k-points of its own for the field's response): 92 s on 16 vCPUs (AMD EPYC).", "pydefect, finite-size charge corrections, 77 runs: 2 to 4 s each on 4 vCPUs, summing to 3.2 min.", "Its runs, timed or not, include those on the perfect crystal, and any on an element, but not those behind its hull of competing phases."]}}